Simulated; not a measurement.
{"formula": "InP0.111Sb0.889", "space_group": "F-43m", "property": "random alloy", "of": {"alloy": "InP1-xSbx", "x": 0.889}, "method": {"name": "r²SCAN+rVV10 on a special quasirandom cell of 90 atoms, at 0 K and without the entropy of mixing; the gap is HSE06's without spin–orbit coupling, self-consistent on one k-point, plus what a dense mesh adds in the end members, and with degenerate band edges averaged", "program": "The DFT code, and icet 4.0 for the arrangement", "known_error": "In our tests on 14 alloys of tetrahedral semiconductors, the gap (with spin–orbit coupling, where that was calculated) was on average 0.2 eV narrower than the measured one (mostly at low temperature); and outside the nitrides the bowing was on average 0.1 eV off, and usually too small."}, "notes": ["The distances are means over each shared site's 4 nearest atoms.", "Our list of phases has no other structure of this formula, so none was compared."], "structure": {"cell": {"a": 6.448}, "sites": [["In", "4a", 0, 0, 0], [{"P": 0.111, "Sb": 0.889}, "4c", 0.25, 0.25, 0.25]], "relaxed_in": "r²SCAN+rVV10", "starting_structure": "one between the relaxed InP and InSb, both begun in the structure of InP, which is a measured one from the Crystallography Open Database"}, "values": {"band_gap_eV": 0.38, "band_gap_with_spin_orbit_eV": 0.17, "gap_type": "direct", "valence_top_at": "Γ", "conduction_bottom_at": "Γ", "bowing_at_this_x_eV": 1.05, "end_members_gaps_in_this_structure_eV": {"InP": 1.42, "InSb": 0.37}, "mixing_energy_meV_per_atom": 12.6, "interaction_parameter_eV_per_shared_site": 0.256, "formation_energy_eV_per_atom": -0.205, "density_g_per_cm3": 5.61, "volume_Å3_per_atom": 33.5, "volume_above_vegards_law_percent": -0.2, "mean_nearest_neighbour_distances_Å": {"In–P": 2.6, "In–Sb": 2.82}}, "ground_state": {"method": "r²SCAN+rVV10", "program": "dft", "energy_above_hull_meV_per_atom": 13}, "notes_on_the_results": {"notes": ["The gap with spin–orbit coupling is HSE06's, less the 0.21 eV by which the coupling raises the valence top in r²SCAN+rVV10 in this cell.", "r²SCAN+rVV10's own gap comes to 0.12 eV, which is too near zero to be told.", "The structure is the supercell's average, in InP's symmetry, and the atoms lie up to 0.29 Å from its sites. A learned potential took the relaxation's first steps, and DFT finished it.", "The formation energy is relative to fcc In, rhombohedral Sb and black P (measured enthalpies start from red P or else from white P, which lies higher)."]}, "run_times": {"this_property": ["r²SCAN+rVV10 single point, 8 runs (2 atoms): from 2 s (9×9×9 k-mesh) to 20 s (360 k-points) on 4 vCPUs, summing to 50 s.", "r²SCAN+rVV10 relaxation, 2 runs (2 atoms, 4 steps): 5 s (6×6×6 k-mesh) and 20 s (11×11×11 k-mesh) on 4 vCPUs.", "r²SCAN+rVV10 relaxation (90 atoms, 2×2×2 k-mesh, 4 steps): 19 min on 16 vCPUs (AMD EPYC).", "r²SCAN+rVV10 single point with band energies, 7 runs (2 atoms): from 2 s (6×6×6 k-mesh, bands at 45 k-points) to 9 s (45 k-points, bands at 3 k-points) on 4 vCPUs, summing to 31 s.", "r²SCAN+rVV10 single point with band energies (90 atoms, 1 k-point, bands at 5 k-points): 6.5 min on 16 vCPUs (AMD EPYC).", "The learned potential PET-MAD, first guess at the structure, which DFT may not use (2 atoms): 13 s on 4 vCPUs (AMD EPYC).", "The learned potential PET-MAD, relaxations of the shaken end members, with the choice of their supercell (90 atoms): 76 s on 4 vCPUs (AMD EPYC).", "HSE06 single point with band energies, 4 runs (2 atoms, bands at 3 k-points): from 11 s (7×7×7 k-mesh) to 64 s (45 k-points) on 16 vCPUs, summing to 1.8 min.", "icet and the learned potential PET-MAD, search for a special quasirandom structure, and its relaxation to start DFT from (90 atoms): 55 s on 4 vCPUs (AMD EPYC).", "r²SCAN+rVV10+SOC single point with band energies, 2 runs (2 atoms, 45 k-points, bands at 3 k-points): 5 to 26 s each on 4 vCPUs.", "r²SCAN+rVV10+SOC single point with band energies (90 atoms, 1 k-point, bands at 1 k-point): 35 min on 32 vCPUs (Intel Xeon).", "HSE06 single point with unfolded bands (90 atoms, 1 k-point, bands at 2 k-points): 33 min on 32 vCPUs (AMD EPYC).", "Together these used 44 vCPU-hours.", "Its runs, timed or not, include those on its pure end members."]}}